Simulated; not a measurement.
{"formula": "GeSi", "space_group": "F-43m", "property": "a dopant's or impurity's charge states, levels and formation energy", "of": {"defect": "P on Si's site"}, "series": ["Guests on Si's site in GeSi (F-43m)", "P on Si's site in different crystals"], "results": {"r²SCAN": {"method": {"name": "r²SCAN supercell at one k-point, searched from several starting structures in PBEsol, corrected for its size, and set against HSE06's band edges, with the energies of the states that are stable or nearly so from a larger supercell of 128 atoms at four k-points", "program": "VASP 6.6.1 for the supercells and the alignment of the band edges, and our DFT code for the host's permittivities, gap in HSE06 and competing phases, with our own scripts for the search, the relaxations and the size correction", "known_error": "As it's run here, 16 levels of single donors were 0.12 eV from measured ones on average, or 39% of their mean depth. It gave no value for 4 more, which may be the harder ones. The tests of the method as it's run here weren't blind: the calculation, and our rules for which values count, were refined after results on those cases had been seen, though nothing was fitted to them. With earlier builds and no larger supercell, a blind test missed our pass mark on 20 donors, whose depths were 0.15 eV from measured ones on average (75% of the mean depth). Formation energies were checked only for 8 interstitial 3d metals in Si, and were 0.43 eV (16%) from measured ones on average, and mostly too low.", "formation_energies": "They are VASP's, all raised by 0.01 eV, which is our DFT code's difference from it on single points at a charge of +1, each with its own elements. That is because VASP's PAW files here are lighter."}, "values": {"host_band_gap_in_HSE06_eV": 1.09, "stable_charges": [1, 0], "further_charges_may_be_stable": true, "transition_levels": [{"charges": "+1/0", "above_valence_band_eV": null, "below_conduction_band_eV": null}], "formation_energy_with_fermi_level_at_valence_band_top_eV": {"+1": 0.12, "0": null}, "formation_energy_with_fermi_level_in_mid_gap_eV": 0.67, "growth_for_these_energies": {"favours_the_defect": "most", "chemical_potentials_from_elements_at_0_K_eV": {"P": -0.36, "Si": 0.0}, "in_equilibrium_with": ["the phases into which the crystal would decompose, in its place", "elemental Si", "solid SiP from the Materials Project"]}}, "bader_charges": {"method": "Bader's partition of r²SCAN's density in our DFT code, on VASP's structures and spins, in units of e. They are usually much smaller than formal charges.", "by_the_cell's_charge": {"+1": {"guest": -0.61, "atom_that_it_replaces": 0.34, "nearest_neighbours": [{"element": "Ge", "count": 4, "mean_charge": -0.1, "in_the_perfect_crystal": -0.34}]}}}, "second_code": {"method": "Our DFT code repeated the stable states in r²SCAN as single points on VASP's structures and spins, with its own PAW files and its own energies of the elements. It then searched each for a lower electronic state, with the spin free and the atoms held. The structures, the band edges, any change in a larger supercell and any hydrogen-like estimate are taken from the first calculation, so those aren't checked.", "formation_energy_from_the_elements_in_mid_gap": {"VASP_eV": 0.3, "dft_eV": 0.31, "difference_as_percent": 1.7}, "search_by_charge": {"+1": "It found no state more than 0.05 eV lower."}}}, "HSE06": {"method": {"name": "HSE06 supercell at one k-point, with the atoms relaxed from where r²SCAN left them after a search in PBEsol, and corrected for its size, with r²SCAN's changes of energy in a larger supercell of 128 atoms at four k-points", "program": "Our DFT code, after the semilocal runs in VASP 6.6.1, with our own scripts for the search, the relaxations and the size correction", "known_error": "As it's run here, 19 levels of single donors were 0.10 eV from measured ones on average, or 32% of their mean depth. It gave no value for 1 more, which may be the harder ones. The tests of the method as it's run here weren't blind: the calculation, and our rules for which values count, were refined after results on those cases had been seen, though nothing was fitted to them. With an earlier build of VASP, no larger supercell and the atoms held, a blind test missed our pass mark on 20 donors, whose depths were 0.13 eV from measured ones on average (59% of the mean depth)."}, "values": {"host_band_gap_eV": 1.09, "stable_charges": [1, 0], "further_charges_may_be_stable": true, "transition_levels": [{"charges": "+1/0", "above_valence_band_eV": null, "below_conduction_band_eV": null}]}}, "DD-RSH-CAM": {"method": {"name": "DD-RSH-CAM supercell at one k-point, with the atoms relaxed from where r²SCAN left them after a search in PBEsol, and corrected for its size, with r²SCAN's changes of energy in a larger supercell of 128 atoms at four k-points", "program": "Our DFT code, after the semilocal runs in VASP 6.6.1, with our own scripts for the search, the relaxations and the size correction", "known_error": "As it's run here, 20 levels of single donors were 0.15 eV from measured ones on average, or 50% of their mean depth, and mostly too deep. The tests of the method as it's run here weren't blind: the calculation, and our rules for which values count, were refined after results on those cases had been seen, though nothing was fitted to them. With an earlier build of VASP, no larger supercell and the atoms held, a blind test missed our pass mark on 17 donors, whose depths were 0.19 eV from measured ones on average (79% of the mean depth)."}, "values": {"host_band_gap_eV": 1.01, "stable_charges": [1, 0], "transition_levels": [{"charges": "+1/0", "above_valence_band_eV": 1.0, "below_conduction_band_eV": 0.0, "doubt": "One of its states may have a widely spread carrier, so it is less sure"}]}}}, "agreement": "The functionals r²SCAN, HSE06 and DD-RSH-CAM agree that this defect can turn positive (a donor level), and that it is stable at a charge of +1 and 0. A level counts here however deep it is, and needn't dope the crystal. Further charges may be stable in r²SCAN and HSE06. No level has a value in two of them. Levels that aren't settled in r²SCAN and HSE06 are left out of this comparison, and may differ more. These results aren't independent: the hybrids start from r²SCAN's structures and spins, or from each other's, and try no other charge, and r²SCAN takes HSE06's band edges.", "formation_energy_from_the_elements_in_mid_gap": {"about": "The guest comes from its element at 0 K, and any atom that it replaces returns to its own, so no compound limits their chemical potentials. The Fermi level is in the middle of HSE06's gap, and each method has its own lowest charge there. The elements have r²SCAN's structures and magnetic orders in each method, but for weak moments and moves worth under 0.05 eV, and any change that r²SCAN found in a larger supercell is added in each. Unless it's noted otherwise, the r²SCAN and rev-vdW-DF2 values are VASP's, shifted by our DFT code's difference from it on single points in r²SCAN. The HSE06 value comes from the same code and supercells as its levels, with no dispersion forces. The rev-vdW-DF2 value comes from single points in VASP on r²SCAN's structures and spins, at each charge within 0.5 eV of the lowest in r²SCAN. HSE06's and rev-vdW-DF2's formation energies haven't been checked against measurements.", "r²SCAN": {"program": "VASP, shifted towards our DFT code", "charge": 1, "energy_eV": 0.31}, "HSE06": {"no_value": "It isn't settled in this method."}, "rev-vdW-DF2": {"program": "VASP, shifted towards our DFT code", "charge": 1, "energy_eV": 0.28}, "agreement": {"on_the_sign": "they agree", "spread_eV": 0.03, "spread_as_percent_of_the_mean_size": 10}}, "explaining_quantities": {"about": "These are for the first supercell, and the charges that came out stable, except those whose energy is only an estimate. Each functional relaxes from the last one's structure, and stops once it's predicted to gain under 8 meV more (16 in r²SCAN, after its first step), so distances may be a few hundredths of an Å off its own minimum, or still the last one's. One k-point can split bonds that should be equal, by as much as 6% for a soft centre in a narrow gap, and so a splitting of that size doesn't show a real distortion. A guest's move off its site may be false too. Orbitals are Kohn–Sham ones at the supercell's one k-point, which misses the band edges, and count from that functional's own valence-band top with no correction for the cell's charge, so they aren't transition levels. The nearest atoms needn't all be bonded.", "host_band_edges_on_r²SCAN's_structure_with_the_mean_potentials_aligned": {"r²SCAN": {"valence_band_top_eV": 0.0, "conduction_band_bottom_eV": 0.78}, "HSE06": {"valence_band_top_eV": -0.21, "conduction_band_bottom_eV": 0.89}}, "host_static_permittivity_in_r²SCAN_principal_values": [13.0, 13.0, 13.0], "r²SCAN": {"moments_and_shares": "within VASP's atomic spheres", "nearest_atoms_of_the_replaced_atom_Å": {"Ge": [2.4, 2.4, 2.41, 2.4]}, "by_charge": {"+1": {"no_atom_moved_in_this_functional": true, "nearest_atoms_Å": {"Ge": [2.42, 2.42, 2.42, 2.42]}, "guest_off_its_site_Å": 0.02, "largest_move_of_a_host_atom_Å": 0.03, "the_cell's_moment_μB": 0, "highest_filled_orbital": {"eV": -0.26, "percent_on_the_guest": 1}, "lowest_empty_orbital": {"eV": 1.02, "percent_on_the_guest": 15}}}}, "HSE06": {"moments_and_shares": "Hirshfeld's and Voronoi's, in our DFT code", "nearest_atoms_of_the_replaced_atom_Å": {"Ge": [2.4, 2.4, 2.41, 2.4]}, "by_charge": {"+1": {"is_settled": false, "no_atom_moved_in_this_functional": true, "nearest_atoms_Å": {"Ge": [2.42, 2.42, 2.42, 2.42]}, "guest_off_its_site_Å": 0.02, "largest_move_of_a_host_atom_Å": 0.03, "the_cell's_moment_μB": 0, "highest_filled_orbital": {"eV": -0.33, "percent_on_the_guest": 1}, "lowest_empty_orbital": {"eV": 1.4, "percent_on_the_guest": 9}}}}, "DD-RSH-CAM": {"moments_and_shares": "Hirshfeld's and Voronoi's, in our DFT code", "nearest_atoms_of_the_replaced_atom_Å": {"Ge": [2.4, 2.4, 2.41, 2.4]}, "by_charge": {"+1": {"no_atom_moved_in_this_functional": true, "nearest_atoms_Å": {"Ge": [2.42, 2.42, 2.42, 2.42]}, "guest_off_its_site_Å": 0.02, "largest_move_of_a_host_atom_Å": 0.03, "the_cell's_moment_μB": 0, "highest_filled_orbital": {"eV": -0.31, "percent_on_the_guest": 1}, "lowest_empty_orbital": {"eV": 1.31, "percent_on_the_guest": 8}}, "0": {"no_atom_moved_in_this_functional": true, "nearest_atoms_Å": {"Ge": [2.42, 2.42, 2.42, 2.42]}, "guest_off_its_site_Å": 0.02, "largest_move_of_a_host_atom_Å": 0.05, "the_cell's_moment_μB": 1, "moment_on_the_guest_μB": 0.11, "highest_filled_orbital": {"eV": 0.92, "percent_on_the_guest": 10}, "lowest_empty_orbital": {"eV": 1.4, "percent_on_the_guest": 5}}}}}, "structure": {"host": {"relaxed_in": "r²SCAN", "relaxed_by": "our DFT code", "cell": {"a": 5.547}, "sites": [["Ge", "4a", 0, 0, 0], ["Si", "4c", 0.25, 0.25, 0.25]], "starting_structure": "a calculated one from the Materials Project"}, "defect_in_r²SCAN": {"supercell_vectors_Å": [[-8.32, 0.0, 8.32], [0.0, 8.32, 8.32], [-8.32, 8.32, 0.0]], "the_16_nearest_atoms_from_the_guest_by_charge_Å": {"+1": [["Ge", -1.39, 1.41, 1.39], ["Ge", -1.4, -1.38, -1.41], ["Ge", 1.39, 1.41, -1.4], ["Ge", 1.4, -1.39, 1.4], ["Si", -2.78, -2.76, 0.02], ["Si", -0.02, -2.76, 2.78], ["Si", 2.78, -2.76, -0.02], ["Si", 0.02, -2.76, -2.78], ["Si", -2.77, 0.0, 2.77], ["Si", 2.77, 0.0, -2.78], ["Si", 2.78, 0.04, 2.78], ["Si", 0.03, 2.79, 2.77], ["Si", 2.77, 2.79, 0.02], ["Si", -2.78, 0.04, -2.78], ["Si", -2.78, 2.79, -0.03], ["Si", -0.03, 2.79, -2.78]]}}}, "notes": {"on all the methods": ["Charges from +1 to −1 were calculated, in a supercell of 54 atoms whose images lie 11.8 Å apart. There, at one mean-value k-point, away from Γ, VASP relaxed 19 defect structures with PBEsol, and then, with r²SCAN, the best at each charge that the defect held. A relaxation stops, often at its first step in the second functional, once it is predicted to gain under 4 meV more in the first or 8 meV in the second (16 after its first step), and that gain is counted. One that runs out of steps may have up to 50 meV left. The size correction (after Kumagai and Oba) uses a static permittivity of 13.0. Of the structures in PBEsol, 8 began from random distortions, at charges of +1 and 0. Where PBEsol left other forms near the best there, the lowest few were relaxed in r²SCAN too. That stage found no clearly lower state that is counted.", "Only the nearest neighbours are listed, so longer bonds may be left out.", "Every value leaves out spin–orbit coupling, which in r²SCAN narrows the host's gap by 0.06 eV (7%).", "The host was relaxed with its symmetry kept. On a coarser k-mesh that both codes took, VASP's gap with the supercell's PAW files differs from our DFT code's in HSE06 by +0.009 eV (+0.9%), and in DD-RSH-CAM by +0.058 eV (+5.8%). The conduction-band bottom is set by our DFT code's gap, so depths below it from VASP's cells would change by as much against VASP's own.", "DD-RSH-CAM's share of exact exchange comes from the electronic permittivity in r²SCAN, and wasn't made self-consistent. Fitted to the screening in the random-phase approximation on r²SCAN's bands, its inverse range is 1.22 Å⁻¹.", "The search can still miss a lower structure. In 91 settled defects of a random sample, twelve further random starting structures at each charge that they held lowered the least energy at some Fermi level by over 0.1 eV in 11, in r²SCAN's first supercell. The median of those falls was 0.4 eV (17% of the gap), and the largest 1.9 eV. Counting unstable charges too, 27 of 424 states fell by over 0.1 eV. This record's values include no such further random structures.", "To scale any error here, 0.1 eV is 9.1% of this crystal's gap in HSE06. The tests and other runs of ours that the methods' notes cite mostly used earlier builds of the programs."], "on r²SCAN": ["Aligned by the mean electrostatic potential, HSE06's valence-band top lies 0.21 eV below r²SCAN's, and its conduction-band bottom 0.11 eV above r²SCAN's, whose gap is 0.78 eV with the supercell's settings. Unless it is said below, a deep level stays put while those edges move, so its depth changes by that edge's shift.", "With r²SCAN, VASP also relaxed the states that are stable or nearly so in a larger supercell, of 128 atoms whose images lie 15.7 Å apart, and corrected them likewise. That changed their energies by −0.01 eV at +1 and 0.00 eV at 0. In that cell they and the perfect crystal were last relaxed with four k-points in place of one, which by itself changed their energies by up to 0.01 eV, except that a state with a trapped or a widely spread carrier kept one, and takes that change from a state without it. The results include those changes, while the structures are the first cell's. Any other charge takes the change of the nearest one that was repeated. Counting from the valence-band top, the first cell alone gave (+1/0) not settled.", "The level (+1/0) isn't settled: at a charge of 0, the search for a trapped electron found, as its lowest, one that has at most a quarter of its orbital on any one atom, and whose depth this method can't give. It isn't known whether the defect can turn negative.", "At a charge of +1, it has 4 Ge at 2.42 Å, where Si had 4 Ge at 2.40 Å.", "These energies put the crystal 14 meV per atom above its competing phases of other formulas, which is within the functional's error, so it is taken as level with them, which narrows the chemical potentials' range or fixes them.", "These further numbers aren't settled. By r²SCAN's own states, at +1, 0 and −1, (+1/0) lies 0.07 eV inside the conduction band. A carrier in a wide orbital is counted from its band edge there, and moves with it from r²SCAN to HSE06. The energy of an electron in a wide orbital depends on the cell. At its one k-point, the perfect crystal's lowest empty level lies 0.43 eV above the conduction-band bottom. At a charge of 0 the search for a trapped electron found one that is bound by 0.07 eV, but only 18% of it lies on its leading atom. The distortion that traps the electron costs 0.12 eV, so that its light would peak at 0.90 eV.", "These numbers aren't settled, and are only for information. With the Fermi level at the valence-band top, the formation energy came out at 1.19 eV or less at a charge of 0. A bound isn't a run's energy, but that of the next charge with a weakly bound carrier added.", "With the Fermi level at the valence-band top, the formation energy is 2.81 eV at a charge of −1. By these runs that charge is never stable, and in a larger cell the defect may not keep it.", "The chemical potentials rest on energies at 0 K in r²SCAN, by our DFT code, of the elements, the host and any competing phases, each relaxed within its symmetry and searched for lower magnetic states in small cells. Those phases were picked from lists of known and predicted crystals by earlier calculations and learned potentials' estimates, so one may have been missed. Unmeasured cells that seem to be only the host with a little of the guest weren't counted."], "on HSE06": ["Our DFT code then relaxed the perfect cell and three of the defect's structures in HSE06, on the same lattice. The perfect cell's atoms hardly moved. The valence-band top is the perfect cell's highest level, moved by HSE06's step from its k-point to the true top, and the gap of 1.1 eV is HSE06's by our DFT code.", "At each structure's end our DFT code searched for a lower electronic state, with the net spin free. The atoms were held in that search, so it can miss a state that is lower only once they have moved. For the states that count it found none more than 0.03 eV lower.", "With r²SCAN, VASP also relaxed the states that are stable or nearly so in a larger supercell, of 128 atoms whose images lie 15.7 Å apart, and corrected them likewise. That changed their energies by −0.01 eV at +1 and 0.00 eV at 0. In that cell they and the perfect crystal were last relaxed with four k-points in place of one, which by itself changed their energies by up to 0.01 eV, except that a state with a trapped or a widely spread carrier kept one, and takes that change from a state without it. HSE06 wasn't run in that cell, and its energies at those charges are given the same changes. Any other charge takes the change of the nearest one that was repeated.", "As the Fermi level rises through the gap, the defect's charge goes from +1 to 0. (+1/0) isn't settled: at a charge of 0, the search for a trapped electron found, as its lowest, one that has at most a quarter of its orbital on any one atom, and whose depth this method can't give. It isn't known whether the defect can turn negative.", "Counting from the valence-band top, the study from r²SCAN's energies, in the same gap, has (+1/0) not settled.", "At a charge of +1, it has 4 Ge at 2.42 Å, where Si had 4 Ge at 2.40 Å.", "The defect's own relaxation in HSE06 gained 0.00 eV at +1, 0.00 eV at 0 and 0.01 eV at −1.", "These further numbers aren't settled. By HSE06's own states, at +1, 0 and −1, (+1/0) lies 0.01 eV inside the conduction band."], "on DD-RSH-CAM": ["Our DFT code then relaxed the perfect cell and three of the defect's structures in DD-RSH-CAM, on the same lattice. The perfect cell's atoms hardly moved. The valence-band top is the perfect cell's highest level, moved by DD-RSH-CAM's step from its k-point to the true top, and the gap of 1.0 eV is DD-RSH-CAM's by our DFT code. DD-RSH-CAM's share of exact exchange falls from 100% at short range to 8% at long range, which is the inverse of the crystal's electronic permittivity, and is half way between at 0.4 Å.", "A carrier that is widely spread in r²SCAN isn't shown to be localised in the hybrid. Such an electron's level is less sure.", "At each structure's end our DFT code searched for a lower electronic state, with the net spin free. The atoms were held in that search, so it can miss a state that is lower only once they have moved. For the states that count it found none more than 0.03 eV lower.", "With r²SCAN, VASP also relaxed the states that are stable or nearly so in a larger supercell, of 128 atoms whose images lie 15.7 Å apart, and corrected them likewise. That changed their energies by −0.01 eV at +1 and 0.00 eV at 0. In that cell they and the perfect crystal were last relaxed with four k-points in place of one, which by itself changed their energies by up to 0.01 eV, except that a state with a trapped or a widely spread carrier kept one, and takes that change from a state without it. DD-RSH-CAM wasn't run in that cell, and its energies at those charges are given the same changes. Any other charge takes the change of the nearest one that was repeated.", "As the Fermi level rises through the gap, the defect's charge goes from +1 to 0. (+1/0) lies 1.00 eV above the valence-band top and 0.00 eV below the conduction-band bottom. No negative state was found to be stable in the gap (though the crossing (0/−1) lies only 0.32 eV inside the conduction band).", "Counting from the valence-band top, the study from r²SCAN's energies, in HSE06's gap of 1.1 eV, has (+1/0) not settled.", "At a charge of +1, it has 4 Ge at 2.42 Å, where Si had 4 Ge at 2.40 Å. At a charge of 0, with one unpaired electron and 49% of the atoms' spin on one P, three Ge and two Si, it has 4 Ge at 2.42 Å, where Si had 4 Ge at 2.40 Å.", "The defect's own relaxation in DD-RSH-CAM gained 0.00 eV at +1, 0.00 eV at 0 and 0.00 eV at −1."]}, "run_times": ["HSE06 single point, with a search for lower states, in our DFT code (54 atoms): 113 s on 8 vCPUs (AMD EPYC).", "HSE06 relaxation, with a search for lower states, in our DFT code, 4 runs (54 atoms): 66 to 866 s each on 8 vCPUs (AMD EPYC, Intel Xeon).", "HSE06 band edges of the host in our DFT code (2 atoms): 5 s on 16 vCPUs (AMD EPYC).", "DD-RSH-CAM single point, with a search for lower states, in our DFT code (54 atoms): 104 s on 8 vCPUs (AMD EPYC).", "DD-RSH-CAM relaxation, with a search for lower states, in our DFT code, 4 runs (54 atoms): 64 to 699 s each on 8 vCPUs (AMD EPYC, Intel Xeon).", "DD-RSH-CAM band edges of the host in our DFT code (2 atoms): 7 s on 16 vCPUs (AMD EPYC).", "HSE06 single point of a reference in our DFT code, 2 runs (2 to 4 atoms): 7 to 9 s each on 8 vCPUs (AMD EPYC).", "r²SCAN single point, with a search for lower states, in our DFT code, 2 runs (54 atoms): 35 to 41 s each on 8 vCPUs (AMD EPYC).", "r²SCAN single point of a reference in our DFT code, 2 runs (2 to 4 atoms): 2 to 3 s each on 8 vCPUs (AMD EPYC)."]}